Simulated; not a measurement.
{"formula": "TaRuSb", "space_group": "F-43m", "property": "point defect", "of": {"defect": "As on Sb's site"}, "method": {"name": "HSE06 supercell at one k-point, with the atoms held where r²SCAN left them after a search in PBEsol, and corrected for its size", "program": "VASP 6.6.1, with our DFT code for the band gap and the permittivities, and pydefect 0.10.1 for the correction", "known_error": "This sort of defect wasn't checked systematically, but donors' levels deeper than 0.1 eV were 0.3 eV from measured ones on average, and anion vacancies' 0.5 eV."}, "notes": ["An electron that might trap itself beside it wasn't sought. Only the nearest neighbours are listed, so longer bonds may be left out."], "caution": "The crystal's structure or ground state is in some doubt; see the notes after the results.", "values": {"host_band_gap_eV": 1.29, "stable_charges": [0], "transition_levels": []}, "structure": {"cell": {"a": 6.153}, "sites": [["Ta", "4a", 0, 0, 0], ["Ru", "4c", 0.25, 0.25, 0.25], ["Sb", "4b", 0.5, 0.5, 0.5]], "relaxed_in": "r²SCAN", "starting_structure": "a calculated one from the Materials Project"}, "ground_state": {"method": "r²SCAN", "program": "our DFT code", "energy_above_hull_meV_per_atom": 0, "magnetic_order": "none"}, "notes_on_the_results": {"notes": ["Charges from +2 to −2 were calculated, in a supercell of 48 atoms whose images lie 10.7 Å apart. There, at one mean-value k-point, away from Γ, VASP relaxed 13 defect structures with PBEsol, and then, with r²SCAN, the best at each charge that the defect held. A relaxation stops, often at its first step in the second functional, once it is predicted to gain under 4 meV more in the first or 8 meV in the second, and that gain is counted. One that runs out of steps may have up to 50 meV left. The size correction (after Kumagai and Oba) uses a static permittivity of 30.", "VASP then ran HSE06 on one of the defect's structures and on the perfect cell, with the atoms held. Those are the states that were stable in r²SCAN or might become so, and the hybrid hasn't tested any other charge. The valence-band top is the perfect cell's highest level, moved by r²SCAN's step from its k-point to the true top, and the gap of 1.3 eV is HSE06's by our DFT code. These values leave out spin–orbit coupling, which narrows the ground state's gap by 0.03 eV.", "The defect is neutral at every Fermi level, with no level found in the gap. No positive state was found to be stable in the gap. No negative state was found to be stable in the gap.", "Counting from the valence-band top, the study from r²SCAN's energies, in the same gap, has no level in the gap.", "At a charge of 0, it has 4 Ru at 2.60 Å and 6 Ta at 3.04 Å, where Sb had 4 Ru at 2.66 Å and 6 Ta at 3.08 Å.", "The remaining notes are on the crystal's structure and ground state.", "Without spin–orbit coupling, a narrow gap in r²SCAN of a compound of Sb, Te, Hg or Tl can be too wide as well as too narrow."]}, "run_times": {"this_property": ["Our DFT code, r²SCAN single point (3 atoms, 6×6×6 k-mesh): 5 s on 4 vCPUs (AMD EPYC).", "Our DFT code, HSE06 single point with band energies (3 atoms, 6×6×6 k-mesh, bands at 3 k-points): 19 s on 16 vCPUs (AMD EPYC).", "Our DFT code, r²SCAN single point with band energies (3 atoms, 7×7×7 k-mesh, bands at 4 k-points): 5 s on 4 vCPUs (AMD EPYC).", "Our DFT code, r²SCAN DFPT Γ-point phonons, permittivity and Born charges with their ground state (3 atoms, 6×6×6 k-mesh, further k-points of its own for the field's response): 13 s on 4 vCPUs (AMD EPYC).", "pydefect, finite-size charge corrections, 12 runs: 1 to 3 s each on 4 vCPUs (Intel Xeon), summing to 25 s.", "Its runs, timed or not, include those on the perfect crystal, and the semilocal search for the defect's structures."]}}